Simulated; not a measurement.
{"formula": "Mn3O4", "space_group": "I4_1/amd", "property": "the gap in a hybrid made for molecules, with unscreened exchange at long range", "method": {"name": "a long-range corrected hybrid, starting from the crystal as relaxed in r²SCAN+U (U = 1.7 eV on Mn)", "program": "dft", "settings": {"hybrid": "LC-wPBE"}, "run_in": "LC-ωPBE", "as_run": ["The DFT code calculated the crystal as relaxed in r²SCAN+U, with no atom moved and in its magnetic order, in LC-ωPBE, which has no exact exchange at short range and 100% at long range, on PBE."], "in_general": "CAM-B3LYP (Yanai et al., 2004) and LC-ωPBE (Vydrov and Scuseria, 2006) lack a crystal's screening. Spin–orbit coupling and zero-point motion are left out. Allowing for those, in our tests CAM-B3LYP's gaps were 1 to 3 eV too wide in semiconductors and main-group oxides, and LC-ωPBE's 4 to 5, reaching 5 and 7 with partly filled d shells. CAM-B3LYP was within about 1 eV in alkali halides and alkaline-earth fluorides. The DFT code gives the levels and the moments. Our own scripts find the band edges, taking levels between the k-mesh's points from a like hybrid of shorter range."}, "notes": ["The DFT code calculated the crystal as relaxed in r²SCAN+U, with no atom moved and in its magnetic order, in LC-ωPBE, which has no exact exchange at short range and 100% at long range, on PBE."], "structure": {"origin_choice": 2, "cell": {"a": 5.78, "c": 9.48}, "sites": [["Mn", "4a", 0, 0.75, 0.125], ["Mn", "8d", 0, 0, 0.5], ["O", "16h", 0, 0.0277, 0.258]], "relaxed_in": "r²SCAN+U (U = 1.7 eV on Mn)", "starting_structure": "a measured one from the Crystallography Open Database"}, "values": {"band_gap_by_LC-ωPBE_in_eV": 8.14}, "notes_on_the_results": {"notes": ["Band gap (LC-ωPBE): 8.14 eV, indirect, from a point near k = (0.38, 0.34, 0.49) to the zone-boundary point k = (0.5, 0.5, 0). The least direct gap is 8.17 eV, at a point near k = (0.5, 0.5, 0.36). r²SCAN+U's own gap is 1.44 eV, from a point near k = (0.38, 0.34, 0.49) to a point near k = (0.5, 0.5, 0.36), and its least direct gap is 1.47 eV. Here k is in the reciprocal axes of the conventional cell.", "Moments in LC-ωPBE: Mn1 4.05 (4.03 before), Mn2 3.31 (3.35 before) μB, with a net moment of 0.00 μB per formula unit."]}, "run_times": {"this_calculation": ["LC-ωPBE single point (14 atoms, 4×4×4 k-mesh, spin-polarised): 2.3 min on 16 vCPUs (Intel Xeon).", "The DFT code, double-range-separated hybrid single point with band energies (14 atoms, 4×4×4 k-mesh, bands at 4 k-points, spin-polarised): 7.5 min on 16 vCPUs (Intel Xeon).", "Together these used 2.6 vCPU-hours."]}}